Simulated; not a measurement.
{"formula": "Al2S3", "space_group": "Cmc2_1", "property": "band gap", "method": {"name": "HSE06, without phonons or spin–orbit coupling, but for the values that name the coupling", "program": "dft", "known_error": "In our tests on 150 semiconductors to which it gave 1 to 4 eV, HSE06 missed the measured gap by 0.3 eV on average, and was up to about 1 eV too narrow in ionic ones."}, "notes": ["HSE06's band edges were sought on its k-mesh, at points where the ground state's bands lie at or near their edges, and where its own levels pointed to a narrower gap. So a place that symmetry doesn't fix is usually taken from those bands, and is only rough.", "Coordinates of k are in the reciprocal axes of the conventional cell."], "caution": "The crystal's structure or ground state is in some doubt; see the notes after the results.", "structure": {"cell": {"a": 3.592, "b": 18.601, "c": 5.858}, "sites": [["Al", "4a", 0, 0.1184, 0], ["Al", "4a", 0, 0.33, 0.0665], ["S", "4a", 0, 0.1134, 0.3766], ["S", "4a", 0, 0.2251, 0.8042], ["S", "4a", 0, 0.4322, 0.3374]], "relaxed_in": "r²SCAN+rVV10", "starting_structure": "a calculated one from the Alexandria database"}, "values": {"band_gap_eV": 3.66, "gap_type": "indirect", "valence_top_at": "Γ", "conduction_bottom_at": "near k = (0.33, 1, 0)", "least_direct_gap_eV": 4.0, "least_direct_gap_at": "near k = (0.31, 1, 0)", "band_gap_with_spin_orbit_eV": 3.65}, "measured": ["Measured on Al2S3 (α, P61): band gap 4.1 eV (300 K).", "Measured on Al2S3 (wurtzite): band gap 4.1 eV (298 K)."], "ground_state": {"method": "r²SCAN+rVV10", "program": "dft", "energy_above_hull_meV_per_atom": 15, "band_gap_eV": 3.09, "magnetic_order": "none"}, "notes_on_the_results": {"notes": ["The gap with spin–orbit coupling is HSE06's, less the 0.01 eV that the coupling takes from the gap in r²SCAN on this structure.", "The remaining notes are on the crystal's structure and ground state.", "The crystal lies 15 meV per atom above another structure of this formula, one from the Materials Project in space group I4_1/amd."]}, "run_times": {"this_property": ["HSE06 single point with band energies (10 atoms, 36 k-points, bands at 6 k-points): 11 s on 16 vCPUs (AMD EPYC).", "r²SCAN single point, 2 runs (10 atoms): 6 s (60 k-points) and 13 s (240 k-points) on 4 vCPUs (AMD EPYC).", "r²SCAN single point with band energies, 4 runs (10 atoms, 60 k-points): from 7 s (bands at 6 k-points) to 15 s (bands at 63 k-points) on 4 vCPUs (AMD EPYC), summing to 39 s.", "r²SCAN+SOC single point with band energies (10 atoms, 60 k-points, with a search for the band edges over many further k-points): 15 s on 16 vCPUs (AMD EPYC).", "Together these used 11 vCPU-minutes.", "Of these, the runs added for a study of the band edges with spin–orbit coupling (methods run: r²SCAN, r²SCAN+SOC) used 7.9 vCPU-minutes.", "A calculation may also rest on runs that weren't added for it."]}}